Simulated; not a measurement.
{"formula": "SrSiO3", "space_group": "Pm-3m", "property": "point defect", "of": {"defect": "Al on Si's site"}, "method": {"name": "HSE06 supercell at one k-point, with the atoms held where r²SCAN left them after a search in PBEsol, and corrected for its size", "program": "VASP 6.6.1, with our DFT code for the band gap and the permittivities, and pydefect 0.10.1 for the correction"}, "notes": ["Charges from +1 to −1 were calculated, in a supercell of 80 atoms whose images lie 10.3 Å apart. There, at one mean-value k-point, away from Γ, VASP relaxed nine defect structures with PBEsol, and then, with r²SCAN, the best at each charge that the defect held. A relaxation stops, often at its first step in the second functional, once it is predicted to gain under 4 meV more in the first or 8 meV in the second, and that gain is counted. One that runs out of steps may have up to 50 meV left. The size correction (after Kumagai and Oba) uses a static permittivity of 21.", "Only the nearest neighbours are listed, so longer bonds may be left out.", "The remaining notes are on the crystal's structure and ground state.", "The gap in r²SCAN is typically 20 to 30% too narrow, by our tests."], "caution": "Some of these results are doubtful; see the notes after them.", "values": {"host_band_gap_eV": 4.71, "stable_charges": [0, -1], "transition_levels": [{"charges": "0/-1", "above_valence_band_eV": null, "below_conduction_band_eV": null}]}, "structure": {"cell": {"a": 3.658}, "sites": [["Sr", "1a", 0, 0, 0], ["Si", "1b", 0.5, 0.5, 0.5], ["O", "3c", 0, 0.5, 0.5]], "relaxed_in": "r²SCAN", "starting_structure": "a calculated one from the Materials Project"}, "ground_state": {"method": "r²SCAN", "program": "our DFT code", "energy_above_hull_meV_per_atom": 278, "magnetic_order": "none"}, "notes_on_the_results": {"notes": ["VASP then ran HSE06 on two of the defect's structures and on the perfect cell, with the atoms held. Those are the states that were stable in r²SCAN or might become so, and the hybrid hasn't tested any other charge. The valence-band top is the perfect cell's highest level, moved by r²SCAN's step from its k-point to the true top, and the gap of 4.7 eV is HSE06's by our DFT code.", "A carrier is widely spread in the hybrid. In so small a cell its exchange with itself and the size correction then make its level too deep, so that isn't settled. In our tests such acceptors came out 0.15 to 0.35 eV deeper than measured.", "As the Fermi level rises through the gap, the defect's charge goes from 0 to −1. (0/−1) isn't settled, and came out 0.18 eV above the valence-band top and 4.54 eV below the conduction-band bottom. No positive state was found to be stable in the gap.", "Counting from the valence-band top, the study from r²SCAN's energies, in the same gap, has (0/−1) not settled.", "At a charge of −1, it has 6 O at 1.91 Å, where Si had 6 O at 1.83 Å. At a charge of 0, with one unpaired electron, it has 6 O at 1.91 Å, where Si had 6 O at 1.83 Å.", "At a charge of 0 a carrier has a wide orbital, which in so small a cell gains up to 0.17 eV too much by exchange with itself, so it may be bound that much less. At a charge of 0 the structure wasn't relaxed in the hybrid, and may spread the hole too far in so polar a crystal, so its level may be deeper.", "HSE06 often makes so wide a gap too narrow, by a few tenths of an eV or, in the widest, by over 2 eV, so levels may lie further from one edge or both than is given, and one just inside the true gap may be missed.", "The remaining notes are on the crystal's structure and ground state.", "The crystal lies 278 meV per atom above another structure of this formula, a measured one (COD 2006166) in space group C2/c."], "on_the_method": {"known_error": "Only two deep acceptors' levels were checked, which were 0.06 and 0.13 eV deeper than measured."}}, "run_times": {"this_property": ["Our DFT code, r²SCAN single point (5 atoms, 256 k-points): 5 s on 4 vCPUs (Intel Xeon Platinum 8259CL).", "Our DFT code, HSE06 single point with band energies (5 atoms, 5×5×5 k-mesh, bands at 1 k-point): 6 s on 16 vCPUs (AMD EPYC).", "Our DFT code, r²SCAN single point with band energies (5 atoms, 500 k-points, bands at 4 k-points): 5 s on 4 vCPUs (AMD EPYC).", "Our DFT code, r²SCAN DFPT Γ-point phonons, permittivity and Born charges with their ground state (5 atoms, 256 k-points, further k-points of its own for the field's response): 11 s on 4 vCPUs (AMD EPYC).", "pydefect, finite-size charge corrections, 13 runs: 2 to 3 s each on 4 vCPUs (Intel Xeon), summing to 27 s.", "Its runs, timed or not, include those on the perfect crystal, and the semilocal search for the defect's structures."]}}